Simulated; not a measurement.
{"formula": "HfZn2", "space_group": "Fd-3m", "property": "relaxed structure and ground state", "method": {"name": "PBEsol", "program": "dft", "in_general": "The crystal is relaxed with density functional theory in a plane-wave PAW code, using PBEsol, a GGA functional, with spin. DFT starts from a learned potential's guess (PET-MAD or PET-OMat) where that lies near the starting structure, and from the starting structure too where the guess goes far. A few collinear magnetic orders are tried wherever a moment survives, and the relaxation keeps the starting symmetry unless such an order lowers it. All this is at 0 K, for perfectly ordered crystals, without zero-point energy, spin–orbit coupling, a Hubbard U or long-range dispersion forces."}, "caution": "Some of these results are doubtful; see the notes after them.", "values": {"volume_Å3_per_atom": 15.76, "density_g_per_cm3": 10.86, "formation_energy_eV_per_atom": -0.244, "band_gap_eV": 0.0, "magnetic_order": "ferromagnetic", "net_spin_moment_μB_per_formula_unit": 0.61, "largest_atomic_spin_moment_μB": 0.34}, "structure": {"origin_choice": 2, "cell": {"a": 7.233}, "sites": [["Hf", "8a", 0.125, 0.125, 0.125], ["Zn", "16d", 0.5, 0.5, 0.5]], "relaxed_in": "PBEsol", "starting_structure": "a measured one from the Crystallography Open Database", "before_relaxation": {"space_group": "Fd-3m", "origin_choice": 2, "cell": {"a": 7.32}, "sites": [["Hf", "8a", 0.125, 0.125, 0.125], ["Zn", "16d", 0.5, 0.5, 0.5]]}}, "measured": ["Measured at an unlisted temperature: a = 7.320 Å (Zeitschrift für Naturforschung B 36, 1547, 1981; COD 7221109). The relaxed volume is 3.5% smaller."], "notes_on_the_results": {"notes": ["Relaxed HfZn₂: space group Fd-3m, 6 atoms in the primitive cell, 15.76 Å³ per atom, 10.86 g/cm³", "Neighbours: Hf has 12 Zn at 3.00 Å and 4 Hf at 3.13 Å. Zn has 6 Zn at 2.56 Å and 6 Hf at 3.00 Å [icosahedron].", "Formation energy: −0.244 eV per atom, from hcp Hf (space group P6_3/mmc) and hcp Zn (space group P6_3/mmc).", "Magnetism: ferromagnetic, with a net moment of 0.61 μB per formula unit (μ₀M = 0.150 T). The moments within atomic spheres, whose radii are about 0.4 of each atom's shortest bond and so grow with it, are Hf 0.34 μB. DFT often gives a metal weak moments that the real one lacks, so these may not be real.", "This is the lowest state found from seven collinear starts. On the structure relaxed from parallel spins, rougher runs with fewer k-points give the states these energies in meV per Hf, by the share of Hf–Hf pairs that are opposed: parallel, 0; 1/4 at 3.13 Å and 3/4 at 6.00 Å (0.2 μB on Hf), +11.1; 1/4 at 3.13 Å and 7/12 at 6.00 Å (0.2 μB on Hf), +12.7; no moments, +20. With each relaxed and with the full k-points, the best other state lies 8.2 meV per Hf higher.", "Band gap (PBEsol): none, so it is a metal. The density of states at the Fermi level, averaged over about 0.1 eV, is 0.84 per eV per atom. Its spin polarisation is 36%, in favour of the minority spin."]}, "run_times": {"this_calculation": ["PBEsol single point, 11 runs: from 4 s (6 atoms, 7×7×7 k-mesh, light settings) to 77 s (12 atoms, 512 k-points, spin-polarised) on 4 vCPUs (Intel Xeon), summing to 5.9 min.", "PBEsol single point (24 atoms, 108 k-points, spin-polarised, light settings): 18 s on 16 vCPUs (AMD EPYC).", "PBEsol relaxation (6 atoms, 432 k-points, spin-polarised, 4 steps): 31 s on 4 vCPUs (Intel Xeon).", "PBEsol relaxation (12 atoms, 512 k-points, spin-polarised, 5 steps): 32 s on 16 vCPUs (AMD EPYC).", "PBEsol single point with band energies (6 atoms, 1,024 k-points, bands at 96 k-points, spin-polarised): 17 s on 4 vCPUs (AMD EPYC).", "Together these used 40 vCPU-minutes."]}}